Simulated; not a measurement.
{"formula": "Ba3ZrF10", "space_group": "Cmcm", "property": "relaxed structure and formation energy", "method": {"name": "r²SCAN", "program": "dft", "known_error": "On oxides and halides in our tests, it missed measured formation enthalpies by 0.07 eV per atom and volumes by 1% on average. Its competing phases and elements may have used any of our builds. Put on one zero, their energies agreed within 0.13 meV per atom in nine of ten, but about one magnetic run in fifty ended in another state."}, "notes": ["A learned potential took the relaxation's first steps, and DFT finished it. No distortion of lower symmetry was looked for, except any that an order of spins or orbitals brings, so the crystal may be unstable against one.", "The hull is built from a list of measured and predicted phases of these elements, in the same method. Most of those were relaxed by a learned potential and then loosely by DFT, which in a few left the potential's cell as it was.", "In our tests the cohesive energies of 22 transition metals missed by 0.4 eV per atom on average, and a compound carries its elements' errors in proportion.", "A label such as Ba1 counts that element's sites, in the structure's order.", "The formation energy is relative to bcc Ba, ω-Zr (lower in r²SCAN than its usual form) and F₂ molecules.", "Our list of phases has no other structure of this formula, so none was compared.", "The relaxed crystal is itself among the listed phases, one from the Materials Project.", "The gap of a halide in r²SCAN is typically 25 to 35% too narrow, by our tests."], "structure": {"cell": {"a": 10.989, "b": 13.303, "c": 6.093}, "sites": [["Ba", "4c", 0, 0.1116, 0.25], ["Ba", "8g", 0.2139, 0.3882, 0.25], ["Zr", "4c", 0, 0.6795, 0.25], ["F", "8e", 0.1386, 0, 0], ["F", "8f", 0, 0.3979, 0.0404], ["F", "8g", 0.1628, 0.5955, 0.25], ["F", "16h", 0.1171, 0.2313, 0.5399]], "relaxed_in": "r²SCAN", "before_relaxation": {"source": "a calculated one from the Materials Project", "space_group": "Cmcm", "cell": {"a": 11.034, "b": 13.337, "c": 6.112}, "sites": [["Ba", "4c", 0, 0.1121, 0.25], ["Ba", "8g", 0.2136, 0.3881, 0.25], ["Zr", "4c", 0, 0.6789, 0.25], ["F", "8e", 0.1385, 0, 0], ["F", "8f", 0, 0.398, 0.0406], ["F", "8g", 0.1621, 0.5947, 0.25], ["F", "16h", 0.1169, 0.232, 0.5405]]}}, "values": {"formation_energy_eV_per_atom": -4.206, "energy_above_hull_meV_per_atom": 3, "cohesive_energy_eV_per_atom": 5.68, "band_gap_eV": 6.71, "gap_is_direct": true, "least_direct_gap_eV": 6.71, "density_g_per_cm3": 5.17, "volume_Å3_per_atom": 15.91, "magnetic_order": "none", "dimensions_of_bonding": 3, "is_polar": false, "nearest_neighbours_Å": {"Zr–F": 2.05, "Ba–F": 2.62}, "neighbours": {"Ba1": "8 F (4 at 2.62 and 4 at 2.70 Å) [BaF₈ cube]", "Ba2": "11 F at 2.68 to 3.11 Å", "Zr": "8 F (2 at 2.05, 2 at 2.11 and 4 at 2.17 Å) [ZrF₈ square antiprism]", "F1": "4 Ba (2 at 2.62 and 2 at 2.68 Å)", "F2": "1 Zr at 2.05 Å and 2 Ba at 2.68 Å", "F3": "1 Zr at 2.11 Å and 3 Ba (1 at 2.81 and 2 at 3.11 Å)", "F4": "1 Zr at 2.17 Å and 3 Ba (1 at 2.70, 1 at 2.76 and 1 at 2.93 Å)"}, "shortest_distances_of_other_pairs_Å": {"Ba–Zr": 3.95}, "lowest_mixture_of_other_formulas": [{"formula": "Ba2ZrF8", "space_group": "Pnma", "share_of_atoms": 0.786, "formation_energy_eV_per_atom": -4.216, "structure_is_from": "the Materials Project"}, {"formula": "BaF2", "space_group": "Fm-3m", "share_of_atoms": 0.214, "formation_energy_eV_per_atom": -4.183, "structure_is_from": "the Materials Project"}], "energy_above_that_mixture_meV_per_atom": 3}, "notes_on_the_results": {"notes": ["Through its 8 F, Ba1 shares edges with 10 Ba and 2 Zr. Through its 11 F, Ba2 shares faces with 2 Ba and 2 Zr, edges with 7 Ba and 1 Zr, and corners with 2 Ba and 1 Zr. Through its 8 F, Zr shares faces with 4 Ba, edges with 4 Ba, and corners with 2 Ba.", "No moments survive from a start with parallel spins.", "The band gap is direct, at the zone-boundary point k = (0, 1, 0). Here k is in the reciprocal axes of the conventional cell."]}, "run_times": {"relaxation_and_ground_state": ["The learned potential PET-MAD, first guess at the structure, which DFT may not use (28 atoms): 16 s on 4 vCPUs (AMD EPYC).", "r²SCAN single point (28 atoms, 24 k-points, spin-polarised): 24 s on 4 vCPUs (AMD EPYC).", "r²SCAN single point (28 atoms, 90 k-points): 13 s on 16 vCPUs (AMD EPYC).", "r²SCAN relaxation (28 atoms, 24 k-points, 4 steps): 8 s on 16 vCPUs (AMD EPYC).", "r²SCAN single point with band energies (28 atoms, 24 k-points, bands at 50 k-points): 16 s on 16 vCPUs (AMD EPYC).", "r²SCAN single point with band energies (28 atoms, 24 k-points, bands at 11 k-points): 18 s on 4 vCPUs (AMD EPYC).", "Together these used 14 vCPU-minutes."]}}